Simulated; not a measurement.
{"formula": "LiCoO2", "space_group": "R-3m", "property": "the gap in a hybrid made for molecules, with unscreened exchange at long range", "method": {"name": "a long-range corrected hybrid, starting from the crystal as relaxed in r²SCAN+U (U = 2.3 eV on Co)", "program": "dft", "settings": {"hybrid": "CAM-B3LYP"}, "run_in": "CAM-B3LYP", "as_run": ["The DFT code calculated the crystal as relaxed in r²SCAN+U, with no atom moved, in CAM-B3LYP, which has 19% exact exchange at short range and 65% at long range, with parameters fitted to molecules."], "in_general": "CAM-B3LYP (Yanai et al., 2004) and LC-ωPBE (Vydrov and Scuseria, 2006) lack a crystal's screening. Spin–orbit coupling and zero-point motion are left out. Allowing for those, in our tests CAM-B3LYP's gaps were 1 to 3 eV too wide in semiconductors and main-group oxides, and LC-ωPBE's 4 to 5, reaching 5 and 7 with partly filled d shells. CAM-B3LYP was within about 1 eV in alkali halides and alkaline-earth fluorides. The DFT code gives the levels and the moments. Our own scripts find the band edges, taking levels between the k-mesh's points from a like hybrid of shorter range.", "caveats": ["If this gap lies between the filled and the empty d levels of Co, a hybrid may overstate it, since in pyrite HSE06 sets such levels over 1 eV farther apart than GW does (Zhang and Jiang, 2021, Front. Chem. 9, 747972)."]}, "values": {"band_gap_by_CAM-B3LYP_in_eV": 7.68}, "structure": {"cell": {"a": 2.807, "c": 14.002}, "sites": [["Li", "3a", 0, 0, 0], ["Co", "3b", 0, 0, 0.5], ["O", "6c", 0, 0, 0.2398]], "relaxed_in": "r²SCAN+U (U = 2.3 eV on Co)", "starting_structure": "a measured one from the Crystallography Open Database"}, "notes_on_the_results": {"notes": ["The DFT code calculated the crystal as relaxed in r²SCAN+U, with no atom moved, in CAM-B3LYP, which has 19% exact exchange at short range and 65% at long range, with parameters fitted to molecules.", "Band gap (CAM-B3LYP): 7.68 eV, indirect, from a point near k = (0.16, 0.01, 1.37) to a point near k = (0.27, 0, 1.14). At their nearest, the two edges' k-points lie 0.27 Å⁻¹ apart. The least direct gap is 7.77 eV, at a point near k = (0.23, 0, 1.17). If this gap lies between the filled and the empty d levels of Co, a hybrid may overstate it, since in pyrite HSE06 sets such levels over 1 eV farther apart than GW does (Zhang and Jiang, 2021, Front. Chem. 9, 747972). r²SCAN+U's own gap is 2.86 eV, and its least direct gap is 2.95 eV. Here k is in the reciprocal axes of the conventional cell."]}, "run_times": {"this_calculation": ["CAM-B3LYP single point (4 atoms, 256 k-points): 11 s on 16 vCPUs (Intel Xeon).", "The DFT code, double-range-separated hybrid single point with band energies (4 atoms, 256 k-points, bands at 5 k-points): 2.0 min on 16 vCPUs (Intel Xeon).", "Together these used 35 vCPU-minutes."]}}